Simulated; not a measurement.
{"formula": "Y2CdCl8", "space_group": "C2/m", "property": "refractive index and optical absorption", "method": {"name": "r²SCAN+rVV10 by independent particles, moved to HSE06's gap, without excitons, local fields, phonons or spin–orbit coupling", "program": "dft", "known_error": "In our tests on 54 crystals with direct gaps over 1.2 eV, it missed the refractive index measured below the gap by 3% on average, while Abbe numbers were about a quarter too high, and absorption near the edge was often only half the measured."}, "notes": ["Local fields would lower the index and the absorption most for light polarised perpendicular to its layers. In our tests on four layered semiconductors, that index less the one within the layers was 0.2 to 0.6 too high, so a large birefringence may be half the real one, and a small one many times too small or of the wrong sign.", "The onsets rest on HSE06's gap, which is too narrow in such halides, and leave out excitons, which lower a real edge and so take back part of that error. In our tests on five, that gap lay from 1.5 eV under the measured edge of absorption to 0.3 above it.", "Coordinates of k are in the reciprocal axes of the conventional cell.", "The remaining notes are on the crystal's structure and ground state.", "The gap of a halide in r²SCAN+rVV10 is typically 25 to 35% too narrow, by our tests."], "structure": {"cell": {"a": 20.067, "b": 3.798, "c": 7.14, "beta": 93.46}, "sites": [["Y", "4i", 0.341, 0, 0.6725], ["Cd", "2a", 0, 0, 0], ["Cl", "4i", 0.1102, 0, 0.5348], ["Cl", "4i", 0.134, 0, 0.0419], ["Cl", "4i", 0.2601, 0, 0.3145], ["Cl", "4i", 0.4851, 0, 0.7539]], "relaxed_in": "r²SCAN+rVV10", "starting_structure": "a calculated one from the Alexandria database"}, "values": {"refractive_index_at_long_wavelengths": 1.87, "electronic_permittivity": 3.5, "refractive_index_at_589_nm": 1.91, "refractive_index_at_589_nm_by_polarisation": {"at 37° from c": 1.85, "at 40° from a": 1.92, "along b": 1.95}, "birefringence_at_long_wavelengths": 0.087, "birefringence_at_589_nm": 0.095, "abbe_number": 37, "onset_of_direct_absorption_at_1_per_μm_eV": 5.24, "onset_above_band_gap_eV": 0.2, "onset_of_direct_absorption_at_10_per_μm_eV": 5.93, "direct_absorption_at_589_nm_per_μm": 0, "efficiency_of_an_ideal_solar_cell_0.5_μm_thick_by_direct_absorption_percent": 0.0}, "ground_state": {"method": "r²SCAN+rVV10", "program": "dft", "energy_above_hull_meV_per_atom": 22, "magnetic_order": "none"}, "notes_on_the_results": {"notes": ["Every transition is moved up by 0.87 eV, which makes the least direct gap 5.17 eV, as in HSE06. The band gap in HSE06 is 5.03 eV, and without phonons nothing is absorbed between the two.", "The transition across r²SCAN+rVV10's least direct gap, at a point near k = (0, 0.04, 0), is weak: its Kane energy 2|p|²/m is 0.02 eV, as a mean over polarisations. The first transition at that point whose mean Kane energy is 1 eV or more lies 0.77 eV higher.", "The polarisations' onsets lie close together: their spread, from where one reaches 1 per μm to where all do, is 0.08 eV.", "Up to 12 eV, the mean ε₂, smoothed by 0.1 eV, has a peak of 5.4 at 8.5 eV."]}, "run_times": {"this_property": ["HSE06 single point with band energies (11 atoms, 25 k-points, bands at 7 k-points): 26 s on 16 vCPUs (Intel Xeon).", "r²SCAN+rVV10 single point with independent-particle optics (11 atoms, 60 k-points, 30-point k-mesh for the optics, 109 bands, k·p interpolation between the k-points): 87 s on 4 vCPUs (Intel Xeon).", "r²SCAN+rVV10 single point with independent-particle optics (11 atoms, 60 k-points, 1 k-point for the optics, 36 empty bands): 43 s on 4 vCPUs (Intel Xeon).", "Together these used 16 vCPU-minutes."]}}